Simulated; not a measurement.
{"formula": "La2ScHfAs4", "space_group": "P2/m", "property": "optical response and colour of a metal", "method": {"name": "r²SCAN", "program": "dft", "known_error": "In our tests on 21 metals, its reflectance near 633 nm missed the measured one by 4 percentage points in the median, but by 19 to 28 in copper, TiN and AuAl₂, and in an earlier test by 38 in VN."}, "notes": ["The spectrum is that of independent particles, without local fields or spin–orbit coupling. The free electrons' damping isn't calculated, but taken as 0.1 eV. The transitions between bands are smeared by 0.1 eV, and their lifetimes, which would smooth peaks and dips, are left out.", "A reflectance is a flat surface's at normal incidence, and the colour is that of its mirror reflection in daylight. They and ε are means over polarisations. The film is free-standing and has that mean ε, and the sunlight is AM1.5G. The sphere is far smaller than the wavelength, and a value for a range is a mean over photon energy.", "r²SCAN misplaces the f levels of La, so the transitions from or to them are unreliable.", "The lowest plasmon is taken as the first energy at which ε₁ rises through zero with an ε₂ under 2, or under 5 if that zero is sharp. The strongest peak of energy loss can lie far higher."], "structure": {"cell": {"a": 7.074, "b": 4.085, "c": 7.141, "beta": 109.22}, "sites": [["La", "1a", 0, 0, 0], ["La", "1e", 0.5, 0.5, 0], ["Sc", "1f", 0, 0.5, 0.5], ["Hf", "1g", 0.5, 0, 0.5], ["As", "2m", 0.2425, 0, 0.7185], ["As", "2n", 0.2632, 0.5, 0.2824]], "relaxed_in": "r²SCAN", "starting_structure": "a calculated one from the Alexandria database"}, "values": {"unscreened_plasma_energy_of_free_electrons_eV": 3.66, "least_unscreened_plasma_energy_over_polarisations_eV": 3.57, "polarisation_of_plasmon_and_onset": "none, as they are those of the mean ε", "lowest_plasmon_eV": 0.92, "interband_onset_eV": null, "width_of_clear_window_above_plasmon_eV": 0.1, "reflectance_percent": {"450 nm": 39, "550 nm": 40, "633 nm": 39, "650 nm": 38}, "permittivity_at_633_nm": {"ε1": 12, "ε2": 11}, "interband_ε2": {"0.5 eV": 2.4, "0.75 eV": 0.65, "1 eV": 0.84, "1.25 eV": 6.0, "1.5 eV": 6.8, "2 eV": 11, "3 eV": 11, "5 eV": 9.8}, "colour_CIELAB": {"L*": 69, "a*": -2, "b*": 1, "C*": 2}, "sunlight_absorbed_by_an_opaque_piece_percent": 61, "daylight_through_a_10_nm_film_percent": 34, "width_of_hyperbolic_range_eV": 0.0, "absorption_of_a_small_sphere_in_water_um2_per_um3": {"400 to 700 nm": 11, "700 to 1350 nm": 4.8}, "mean_interband_ε2_from_800_to_2500_nm": 3.1}, "ground_state": {"method": "r²SCAN", "program": "dft", "energy_above_hull_meV_per_atom": 27, "magnetic_order": "none"}, "notes_on_the_results": {"notes": ["The free electrons' plasma energy is 3.66 eV (3.7 nearly perpendicular to the ab plane, 3.7 along b and 3.6 at 3° from a). With the transitions between bands, the lowest plasmon lies at 0.92 eV, where the mean ε₁ rises through zero and ε₂, with the free electrons' part, is 2.2. With such a loss a zero counts only if its width is under a fifth of its energy, and this one's width is 0.10 eV, which depends on the assumed damping.", "Up to 8 eV, the mean ε₂ of the transitions between bands has a local peak of 12 at 2.4 eV. It is already over 1 at 0.3 eV, the lowest energy that is looked at, so no onset is given. But it falls under 1 higher up. Counting only energies below 5 eV, it stays there longest from 0.66 eV, and that stretch ends at 1.02 eV. It stays under 1 from the plasmon up to 1.02 eV, which is a clear window of 0.10 eV, less than the transitions are smeared by.", "At 633 nm, depending on the polarisation, the reflectance runs from 37 to 39%, a contrast of 2 points.", "Between 0.5 and 5 eV, a small sphere of it in water absorbs with its most prominent peak at 0.85 eV, where its cross-section for each volume is 32 μm² per μm³ and ε is −3.4 + 2.6i for the polarisation that absorbs most. By 5 eV that cross-section has risen further, to 45. The sphere's plasmon needs ε₁ near −3.5 and a small ε₂.", "From 5.05 eV to 5.78 eV, ε₁ is negative for one polarisation and positive for another. But to count as hyperbolic it has to be larger in size than ε₂ in both, and no such range is 0.05 eV wide. Within that stretch it comes nearest at 5.41 eV, where ε is −1.1 + 9.0i along b and 1.2 + 9.5i perpendicular to the ab plane."]}, "run_times": {"this_property": ["r²SCAN single point with independent-particle optics (8 atoms, 324 k-points, 150 bands, k·p interpolation between the k-points): 3.5 min on 4 vCPUs (AMD EPYC)."]}}